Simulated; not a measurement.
{"formula": "Cr2P2O7", "space_group": "C2/c", "property": "refractive index and optical absorption", "method": {"name": "r²SCAN+U by independent particles, moved to HSE06's gap, without excitons, local fields, phonons or spin–orbit coupling", "program": "dft", "known_error": "We have no test on magnets, and in our tests on 54 other crystals with direct gaps over 1.2 eV, it missed the refractive index measured below the gap by 3% on average."}, "notes": ["In a magnet one shift for all transitions is crude, and those within an ion's own shell, which colour many such crystals, are missing.", "The onsets share the error of HSE06's gap. In our tests on 44 magnetic insulators of 3d metals, HSE06 missed the measured gap, mostly an edge of absorption, by 0.7 eV on average, and was usually too wide.", "The remaining notes are on the crystal's structure and ground state.", "In our tests on oxides, the gap in r²SCAN with a U missed measured ones by 0.5 eV on average, and was about as often too wide as too narrow.", "r²SCAN+U can choose the wrong magnetic order, or give one to a crystal that really has none."], "structure": {"cell": {"a": 20.248, "b": 8.368, "c": 9.34, "beta": 96.26}, "sites": [["Cr", "8f", 0.0105, 0.1873, 0.0232], ["Cr", "8f", 0.1638, 0.3149, 0.1597], ["Cr", "8f", 0.179, 0.3124, 0.6902], ["P", "8f", 0.0625, 0.4813, 0.8526], ["P", "8f", 0.1064, 0.0133, 0.3238], ["P", "8f", 0.2327, 0.0172, 0.5314], ["O", "4e", 0, 0.5869, 0.25], ["O", "8f", 0.0445, 0.0017, 0.406], ["O", "8f", 0.0474, 0.3573, 0.4097], ["O", "8f", 0.0755, 0.3522, 0.9664], ["O", "8f", 0.0987, 0.1468, 0.2135], ["O", "8f", 0.1236, 0.1447, 0.764], ["O", "8f", 0.1204, 0.4913, 0.7582], ["O", "8f", 0.1638, 0.0697, 0.445], ["O", "8f", 0.2163, 0.4964, 0.5789], ["O", "8f", 0.2267, 0.1408, 0.1068], ["O", "8f", 0.248, 0.1563, 0.6337]], "relaxed_in": "r²SCAN+U (U = 1 eV on Cr)", "starting_structure": "a measured one from the Crystallography Open Database"}, "values": {"refractive_index_at_long_wavelengths": 1.68, "electronic_permittivity": 2.81, "refractive_index_at_589_nm": 1.69, "refractive_index_at_589_nm_by_polarisation": {"at 44° from c": 1.66, "at 38° from a": 1.69, "along b": 1.72}, "birefringence_at_long_wavelengths": 0.05, "birefringence_at_589_nm": 0.051, "abbe_number": 63, "onset_of_direct_absorption_at_1_per_μm_eV": 4.22, "onset_above_band_gap_eV": 0.04, "onset_of_direct_absorption_at_10_per_μm_eV": 7.44, "direct_absorption_at_589_nm_per_μm": 0, "efficiency_of_an_ideal_solar_cell_0.5_μm_thick_by_direct_absorption_percent": 0.0}, "ground_state": {"method": "r²SCAN+U", "program": "dft", "energy_above_hull_meV_per_atom": 39, "magnetic_order": "antiferromagnetic"}, "notes_on_the_results": {"notes": ["Every transition is moved up by 1.96 eV, which makes the least direct gap 4.20 eV, as in HSE06. The band gap in HSE06 is 4.18 eV, and without phonons nothing is absorbed between the two.", "The transition across r²SCAN+U's least direct gap, at Γ, is forbidden or nearly so: its Kane energy 2|p|²/m is under 0.01 eV. No transition at that point up to 3.0 eV higher has a mean Kane energy of 1 eV.", "Some polarisation reaches 1 per μm at 4.20 eV, and each has done so by 4.88 eV. But they don't all reach it at once until 5.36 eV.", "Up to 11 eV, the mean ε₂, smoothed by 0.1 eV, has peaks of 1.2 at 7.7 eV, 1.7 at 8.9 eV and 2.7 at 10.3 eV."]}, "run_times": {"this_property": ["HSE06 single point with band energies (66 atoms, 9 k-points, bands at 5 k-points, spin-polarised): 1.7 min on 32 vCPUs (AMD EPYC).", "r²SCAN+U single point with independent-particle optics (66 atoms, 50 k-points, 477 bands, k·p interpolation between the k-points, spin-polarised): 6.0 min on 16 vCPUs (AMD EPYC).", "r²SCAN+U single point with independent-particle optics (66 atoms, 50 k-points, 1 k-point for the optics, 149 empty bands, spin-polarised): 7.3 min on 16 vCPUs (AMD EPYC).", "Together these used 4.5 vCPU-hours."]}}